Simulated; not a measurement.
{"formula": "Cs6Br2ClF3", "space_group": "C2/m", "property": "effective masses", "method": {"name": "r²SCAN+rVV10 without spin–orbit coupling or phonons, as the bare bands' conductivity masses, averaged over each edge's carriers at 300 K", "program": "The DFT code and BoltzTraP2 26.3.1", "known_error": "We have no test on bands as narrow as its holes', whose masses depend strongly on the functional, and whose real carriers often hop as small polarons, while in our tests the electrons' masses of 12 semiconductors were 8% off HSE06's."}, "notes": ["A carrier's mass is the harmonic mean over directions.", "The distance to the next band is the least at one k-point, among the states within 0.1 eV of the edge.", "Values are capped at 50 mₑ. A heavier mass is only rough, and the interpolation's noise can make it far too light.", "The remaining notes are on the crystal's structure and ground state.", "The gap of a halide in r²SCAN+rVV10 is typically 25 to 35% too narrow, by our tests."], "structure": {"cell": {"a": 20.236, "b": 4.523, "c": 9.334, "beta": 105.75}, "sites": [["Cs", "4i", 0.1539, 0, 0.6133], ["Cs", "4i", 0.1756, 0, 0.0527], ["Cs", "4i", 0.489, 0, 0.2695], ["Br", "4i", 0.3327, 0, 0.6657], ["Cl", "2a", 0, 0, 0], ["F", "2c", 0, 0, 0.5], ["F", "4i", 0.3334, 0, 0.1646]], "relaxed_in": "r²SCAN+rVV10", "starting_structure": "a calculated one from the Alexandria database"}, "values": {"electron_mass_mₑ": 0.41, "electron_masses_by_direction_mₑ": {"at 18° from [10−1]": 0.44, "across that direction": 0.4}, "electron_density_of_states_mass_mₑ": 0.41, "effective_density_of_conduction_states_at_300_K_per_cm3": 6.5e+18, "conduction_bottom_at": "Γ", "distance_to_the_next_conduction_band_eV": 0.27, "hole_mass_mₑ": 5.2, "hole_masses_by_direction_mₑ": {"along b": 1.9, "at 8° from c": 31, "at 8° from the normal to the bc plane": "over 50"}, "hole_density_of_states_mass_mₑ": 6.6, "effective_density_of_valence_states_at_300_K_per_cm3": 4.3e+20, "valence_top_at": "Γ", "distance_to_the_next_valence_band_eV": 0.0}, "ground_state": {"method": "r²SCAN+rVV10", "program": "dft", "energy_above_hull_meV_per_atom": 56, "magnetic_order": "none"}, "notes_on_the_results": {"notes": ["Holes, whose edge lies at Γ: 1.86 mₑ along b, 30.9 at 8° from c and 150 at 8° from the normal to the bc plane, with a harmonic mean of 5.20. Their density-of-states mass, with all bands and valleys, is 6.61 mₑ. At the edge's own wavevector, the next band lies 0.07 eV lower. Among the states within 0.1 eV of the edge, that vertical distance falls to zero."]}, "run_times": {"this_property": ["r²SCAN+rVV10 single point with band energies, 5 runs (12 atoms, 24 k-points): from 9 s (bands at 40 k-points) to 28 s (bands at 320 k-points) on 16 vCPUs (Intel Xeon), summing to 94 s.", "r²SCAN+rVV10 single point with band energies (12 atoms, 24 k-points, bands at 1 k-point): 9 s on 4 vCPUs (Intel Xeon).", "BoltzTraP2, band interpolation and Boltzmann transport (12 atoms, 9 bands, 418 irreducible k-points): 4 s on 4 vCPUs (AMD EPYC).", "Together these used 26 vCPU-minutes."]}}